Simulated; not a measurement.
{"formula": "NaLi4TaO5", "space_group": "C2/m", "property": "spin–orbit splittings at the band edges", "method": {"name": "r²SCAN with spin–orbit coupling", "program": "dft", "known_error": "In our tests on 11 semiconductors with no atom heavier than tellurium, r²SCAN's split-off energies were typically 5% under the measured ones (in Carrier and Wei, arXiv:cond-mat/0403409), while its gaps are usually too narrow, and its spin splittings have had only one test against measurement (Sakano et al., arXiv:1205.3005)."}, "notes": ["The bands, and so the gap, were made self-consistent with spin–orbit coupling, with no atom moved.", "The crystal has an inversion, which with time reversal keeps every level twofold, so no band's spins are split.", "Coordinates of k are in the reciprocal axes of the conventional cell.", "The remaining notes are on the crystal's structure and ground state.", "In a wide-gap oxide of Ti, V, Nb, Ta, Mo or W, the gap in r²SCAN is typically 0 to 15% below the measured edge of absorption, by our tests."], "structure": {"cell": {"a": 9.861, "b": 3.965, "c": 6.149, "beta": 108.58}, "sites": [["Na", "2a", 0, 0, 0], ["Li", "4i", 0.2855, 0, 0.1661], ["Li", "4i", 0.3038, 0, 0.6296], ["Ta", "2c", 0, 0, 0.5], ["O", "2d", 0, 0.5, 0.5], ["O", "4i", 0.1489, 0, 0.345], ["O", "4i", 0.1586, 0, 0.8026]], "relaxed_in": "r²SCAN", "starting_structure": "a calculated one, made by putting other elements into a structure from the Materials Project or the Crystallography Open Database and relaxing it with the learned potential PET-OMat"}, "values": {"r²SCAN_gap_without_the_coupling_eV": 4.29, "r²SCAN_gap_with_the_coupling_eV": 4.22, "valence_top_at": "near k = (0.01, 0.43, −0.5)", "conduction_bottom_at": "zone-boundary point k = (1, 0, −0.5)", "valence_spin_splitting_meV": 0, "valence_spin_splitting_coefficient_α_eV_Å": 0, "conduction_split_off_energy_eV": 0.23, "conduction_spin_splitting_meV": 0, "conduction_spin_splitting_coefficient_α_eV_Å": 0}, "ground_state": {"method": "r²SCAN", "program": "dft", "energy_above_hull_meV_per_atom": 33, "magnetic_order": "none"}, "notes_on_the_results": {"notes": ["Without the coupling, the conduction edge at Γ has three levels within 297 meV. With it, the second pair of levels there lies 303 meV higher than the first, and the third 393 meV higher. That fits one threefold level which the crystal field has split, with a split-off energy of 226 meV, though the levels' orbitals weren't examined.", "Without the coupling, the valence edge isn't a threefold level that lies clear of the other bands, so it gets no split-off energy."]}, "run_times": {"this_property": ["r²SCAN+SOC single point with band energies (11 atoms, 100 k-points, with a search for the band edges over many further k-points): 10 s on 16 vCPUs (Intel Xeon)."]}}